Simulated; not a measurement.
{"material": "amorphous Ge₂₅Sb₉Se₆₁Te₅", "nominal_atomic_percent": {"Ge": 25.0, "Sb": 9.0, "Se": 61.0, "Te": 5.0}, "how_its_cells_were_made": "A learned potential (a NEP) cooled 6 melts of about 100 atoms (starting temperature 1200 K) at 0.7 K/ps, under 0.3 GPa, and another, PET-MAD, annealed them. VASP, in r²SCAN+rVV10 without spin, then relaxed each glass's atoms and volume at 0 K. The melts were cooled under a load, which was chosen to bring six trial glasses near their measured densities. So fast a quench leaves more disorder than a real glass has, and the composition may really crystallise or unmix.", "cell": "Number 3 of 6. One cell's values scatter about the glass's.", "atoms_in_the_cell": {"Ge": 25, "Sb": 8, "Se": 60, "Te": 5}, "structure": {"method": "A learned potential's quench, last relaxed in r²SCAN+rVV10 by our DFT code.", "cubic_cell_side_angstrom": 14.476, "positions_angstrom": {"Ge": [[12.17, 2.63, 9.35], [6.46, 7.21, 8.74], [1.67, 7.82, 10.18], [12.75, 5.43, 7.08], [0.63, 4.48, 9.71], [10.6, 0.69, 0.43], [8.83, 4.27, 8.94], [2.03, 9.38, 5.28], [4.88, 0.64, 11.96], [7.47, 10.75, 7.71], [7.06, 11.34, 4.36], [12.86, 10.81, 13.57], [13.17, 2.73, 14.13], [8.14, 13.65, 2.58], [3.55, 6.29, 9.56], [2.32, 13.6, 9.82], [10.71, 10.82, 8.21], [4.89, 3.7, 14.07], [5.08, 6.45, 0.94], [2.03, 10.94, 12.32], [10.13, 3.27, 12.29], [9.29, 10.18, 13.23], [13.74, 8.08, 4.78], [5.08, 8.67, 3.05], [6.84, 2.25, 6.45]], "Sb": [[10.52, 6.46, 4.39], [0.85, 13.22, 0.44], [7.73, 13.53, 12.49], [1.93, 3.46, 1.8], [9.29, 2.91, 3.96], [3.68, 2.31, 7.48], [10.01, 14.31, 7.95], [10.8, 7.52, 14.33]], "Se": [[3.39, 11.61, 10.49], [12.44, 7.45, 2.89], [11.49, 4.95, 9.11], [12.53, 7.77, 6.85], [2.87, 4.12, 10.29], [7.12, 8.96, 4.25], [0.04, 13.31, 9.12], [10.94, 11.77, 12.49], [5.53, 6.57, 10.84], [6.33, 9.51, 9.34], [9.88, 9.66, 1.0], [14.19, 2.45, 10.52], [1.01, 2.8, 13.91], [5.69, 14.19, 13.98], [9.5, 13.09, 0.68], [1.44, 7.12, 4.79], [4.03, 2.09, 1.14], [7.66, 4.23, 5.48], [3.42, 14.16, 7.77], [8.74, 4.89, 11.36], [13.1, 8.47, 13.44], [4.6, 6.37, 3.28], [9.24, 12.26, 4.21], [9.34, 8.06, 12.24], [11.7, 12.62, 7.0], [11.76, 1.03, 2.5], [12.41, 1.58, 7.19], [7.15, 11.03, 12.81], [0.87, 9.43, 8.6], [6.07, 12.45, 2.52], [5.62, 2.91, 11.98], [14.29, 6.42, 10.78], [8.37, 0.44, 5.98], [4.87, 1.69, 5.25], [12.45, 0.56, 13.44], [2.29, 8.6, 12.36], [7.48, 1.47, 2.63], [6.77, 4.89, 0.43], [5.96, 11.96, 6.37], [5.47, 8.76, 0.7], [12.11, 4.46, 12.87], [8.8, 12.14, 9.23], [2.86, 10.02, 7.4], [12.45, 3.19, 1.88], [13.42, 11.61, 1.24], [11.93, 4.36, 5.16], [8.67, 6.67, 8.3], [9.03, 2.3, 14.17], [2.79, 11.55, 14.46], [3.46, 10.31, 3.59], [2.51, 0.66, 11.62], [6.03, 2.71, 8.61], [10.44, 1.58, 10.59], [9.41, 5.13, 2.48], [14.37, 10.37, 4.9], [9.26, 9.69, 6.6], [6.21, 14.02, 10.36], [3.37, 5.56, 14.0], [14.35, 11.84, 11.97], [0.49, 4.62, 7.33]], "Te": [[0.34, 0.53, 7.21], [0.97, 1.47, 3.6], [4.55, 6.35, 7.16], [12.02, 9.43, 9.73], [2.12, 13.55, 2.97]]}}, "density": {"method": "The volume that VASP's r²SCAN+rVV10 gave after the learned potential's quench.", "known_error": "It was about 4% under the measured density in 32 chalcogenide glasses and films.", "g_per_cm3": 4.47}, "thermal_conductivity": {"method": "Calculated by the harmonic theory of Allen and Feldman, in r²SCAN+rVV10 without spin, by our plane-wave PAW DFT code. That relaxed the cell's atoms again at its volume, to 0.003 eV/Å, and found its force constants by perturbation theory, at 300 eV and Γ. They were interpolated to 4×4×4 wavevectors, with the long-ranged forces of the Born charges. A mode's diffusivity sums its couplings to the others by the heat flux, and we gave that sum's delta function a Gaussian's standard deviation of 0.4 meV, which is four spacings of the lower half of the modes. The modes have Bose–Einstein statistics, and the structure is frozen at every temperature. Anharmonicity, the long free paths of sound waves, any electrons' heat and a film's interfaces are left out.", "known_error": "It usually reads low, and it failed its check on changes. For about 35 chalcogenide glasses and films at room temperature, it gave a median of about 0.75 of the measured value, and 0.6 to 1.15 for eight in ten. Most bulk selenides read about 0.7, as did Ge₂Sb₂Te₅, the best-measured film, while one laboratory's films and two Te-rich glasses mostly read high. It followed the changes among bulk Ge–Ga–Se glasses, but among like tellurides it did worse than assuming none. Other temperatures are unchecked, and many such glasses soften or crystallise below 600 K.", "at_300_k_w_per_m_k": 0.145, "along_x_y_and_z_at_300_k_w_per_m_k": [0.152, 0.16, 0.122], "by_temperature_w_per_m_k": {"100 K": 0.129, "150 K": 0.138, "200 K": 0.142, "250 K": 0.144, "300 K": 0.145, "400 K": 0.146, "500 K": 0.147, "600 K": 0.147}}, "dielectric_response": {"method": "Perturbation theory in r²SCAN+rVV10 by our DFT code, on one shifted k-point, with the ions' part from the harmonic modes at Γ. One soft mode can dominate that part in a cell.", "known_error": "These weren't checked against measurements, and defect levels in a quenched cell's gap can inflate them. In 99 chalcogenide cells the electronic constant was a median 6% above that of a method in VASP, and the static one 9%. In this cell, the program warned that the k-points may be too few for this response.", "electronic_dielectric_constant": 7.27, "static_dielectric_constant": 11.2, "mean_born_charges_e": {"Ge": 2.42, "Sb": 2.53, "Se": -1.3, "Te": -0.52}}, "run_times": ["r²SCAN+rVV10 relaxation, perturbation theory with a field and Allen–Feldman sums in our DFT code (98 atoms): 1,142 s on 16 vCPUs (AMD EPYC)."]}